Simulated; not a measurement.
{"formula": "BaCaMgIn", "space_group": "F-43m", "property": "orbital make-up of the electronic states", "method": {"name": "r²SCAN, with Löwdin's projections of the states", "program": "our DFT code", "known_error": "In our tests on 61 crystals, our DFT code and VASP agreed within 0.05 eV on a centre and 1 point on a share nine times in ten, but another choice of orbitals often changes a share by 10 to 60% of itself, and typically moves a centre by 0.1 eV, or by 0.3 for an early metal's d and 0.7 for a metal's p."}, "notes": ["Our DFT code projects the states on free atoms' orbitals, made orthogonal by Löwdin's method, and our own script averages over energy, so counts and shares are approximate.", "A shell's centre is the mean energy of the middle 80% of its filled states, over all its element's atoms, and its marks are the means around their 10% and 90% points. Its count includes its share of the bonds, so a formally empty shell has one too.", "Energies are from the Fermi level, and states are counted down to −17 eV. A shell may have gaps between its marks, so its centre is a mean and needn't be a level. Weight in a distant band can pull a mark far out, and the centre too.", "Densities of states are of both spins, and are converged to about 5%, except beside narrow peaks and in dips. Those at the Fermi level are averaged over about 0.1 eV, so beside a steep edge they take in its tail.", "The rest of the states lies in shells that aren't named, such as most elements' outer s, or in no orbital, as between the atoms. Most metals' empty p shells aren't projected on, so their neighbours' counts and shares take in part of that weight.", "The empty d shells of Ba and Ca are projected on for the shares, and not for the counts.", "The d shells of Ba and Ca are wide enough to take in part of the neighbours' states, so their weight at the Fermi level can be too high.", "These states are calculated without spin–orbit coupling, which would split Ba 5p and In 5p."], "structure": {"cell": {"a": 8.198}, "sites": [["Ba", "4a", 0, 0, 0], ["Ca", "4b", 0.5, 0.5, 0.5], ["Mg", "4c", 0.25, 0.25, 0.25], ["In", "4d", 0.75, 0.75, 0.75]], "relaxed_in": "r²SCAN", "starting_structure": "a calculated one from the Alexandria database"}, "values": {"filled_shells": {"Ba 5p": {"electrons_per_atom": 6.0, "centre_eV": -13.71, "lower_mark_eV": -13.8, "upper_mark_eV": -13.6}, "In 5s": {"electrons_per_atom": 1.6, "centre_eV": -4.98, "lower_mark_eV": -5.5, "upper_mark_eV": -3.3}, "In 5p": {"electrons_per_atom": 3.5, "centre_eV": -1.01, "lower_mark_eV": -2.9, "upper_mark_eV": -0.2}}, "states_at_the_fermi_level_per_eV_per_atom": 0.72, "mean_states_per_eV_per_atom_in_ranges_from_the_fermi_level": {"−1.5 to 0 eV": 0.72, "−0.3 to 0 eV": 0.65, "0 to 0.3 eV": 0.56, "0 to 1.5 eV": 0.58}, "shares_at_the_fermi_level_percent": {"In 5p": 38, "Ba 5d": 25, "Ca 3d": 19, "In 5s": 1, "the rest": 17}, "states_at_the_fermi_level_per_eV_per_atom_of_its_element": {"Ba 5d": 0.72, "Ca 3d": 0.55, "In 5s": 0.029, "In 5p": 1.09}}, "ground_state": {"method": "r²SCAN", "program": "our DFT code", "energy_above_hull_meV_per_atom": 65, "magnetic_order": "none"}, "notes_on_the_results": {"notes": ["Within 1.5 eV of the Fermi level the density of states, per eV and atom and averaged over about 0.1 eV, is highest (1.08) at −0.60 eV. It stays above half of that from −1.08 to +0.18 eV. Within 1.5 eV of the Fermi level it is lowest (0.28) at +0.40 eV."]}, "run_times": {"this_property": ["Our DFT code, r²SCAN single point with density of states, 2 runs (4 atoms, 8×8×8 k-mesh, 14×14×14 k-mesh for the density of states): 20 to 23 s each on 4 vCPUs (AMD EPYC).", "Of these, the runs added for the analysis of the shells (methods run: r²SCAN) used 80 vCPU-seconds.", "Of these, the runs added for the analysis of the Fermi level (methods run: r²SCAN) used 92 vCPU-seconds.", "A calculation may also rest on runs that weren't added for it."]}}